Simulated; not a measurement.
{"formula": "AgCoSe2", "space_group": "R-3m", "property": "Bader charges", "method": {"name": "r²SCAN, with Bader's analysis of the density", "program": "our DFT code", "known_error": "In our tests on over 100 crystals, our DFT code's and VASP's mean charges of an element differed by 0.01 e in the median, and by about 0.3 e at most, in perchlorates, where our DFT code's match a calculation with all the electrons."}, "notes": ["A Bader charge is not an oxidation state: in a salt it's usually smaller, and in an alloy it also counts how the atoms share the space.", "Our own script averages the atoms' charges, and gives any maximum of the density on a bond between two like atoms of a non-metal or metalloid to those atoms.", "The remaining notes are on the crystal's structure and ground state.", "r²SCAN puts Cu's and Ag's filled d levels too high, so such a compound's gap is typically 0.6 to 1.1 eV too narrow, and can close."], "structure": {"cell": {"a": 3.53, "c": 22.306}, "sites": [["Ag", "3a", 0, 0, 0], ["Co", "3b", 0, 0, 0.5], ["Se", "6c", 0, 0, 0.1121]], "relaxed_in": "r²SCAN", "starting_structure": "a calculated one from the Alexandria database"}, "values": {"mean_charges_e": {"Ag": 0.23, "Co": 0.62, "Se": -0.42}, "mean_basin_volumes_Å3": {"Ag": 25.4, "Co": 10.2, "Se": 22.4}}, "ground_state": {"method": "r²SCAN", "program": "our DFT code", "energy_above_hull_meV_per_atom": 16, "magnetic_order": "none"}, "run_times": {"this_property": ["Our DFT code, r²SCAN single point with Bader charges (4 atoms, 2,700 k-points): 25 s on 4 vCPUs (AMD EPYC)."]}}